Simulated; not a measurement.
{"formula": "NaCrSi2O6", "space_group": "C2/c", "property": "the elastic constants, and the bulk, shear and Young's moduli", "method": {"name": "small strains, starting from the crystal as relaxed in vdW-DF-cx", "program": "VASP 6.6.1", "run_in": "vdW-DF-cx", "as_run": ["VASP strained the relaxed crystal, in vdW-DF-cx."], "in_general": "The cell is strained slightly along each independent direction, its atoms are relaxed, and the elastic constants are read from the stresses, in the ground state's own method and magnetic order. The moduli are Hill's means for a dense polycrystal at 0 K. They say how a perfect crystal gives at first, and nothing of when it yields or breaks. Our DFT code, VASP or ABINIT gives the forces and stresses, and our own scripts fit the constants to them. Outside our DFT code they also relax the atoms, and they correct VASP's stress for its cutoff."}, "notes": ["VASP strained the relaxed crystal, in vdW-DF-cx."], "values": {"bulk_modulus_in_GPa": 122, "shear_modulus_in_GPa": 73, "Young's_modulus_in_GPa": 182}, "structure": {"cell": {"a": 9.616, "b": 8.705, "c": 5.27, "beta": 107.09}, "sites": [["Na", "4e", 0, 0.1975, 0.25], ["Cr", "4e", 0, 0.591, 0.25], ["Si", "8f", 0.208, 0.0929, 0.7707], ["O", "8f", 0.1129, 0.4194, 0.1358], ["O", "8f", 0.1401, 0.2615, 0.6946], ["O", "8f", 0.1457, 0.0134, 0.9994]], "relaxed_in": "vdW-DF-cx", "starting_structure": "a measured one from the Crystallography Open Database"}, "notes_on_the_results": {"notes": ["Elastic constants in GPa (atoms relaxed under strains of about 1%, x along a and y in the plane of a and b): C₁₁ = 224, C₁₂ = 89.8, C₁₃ = 58.1, C₂₂ = 204, C₂₃ = 59.4, C₃₃ = 270, C₄₄ = 65.4, C₅₅ = 51.4, C₆₆ = 97.8, C₁₅ = 13.7, C₂₅ = 9.2, C₃₅ = 15.5, C₄₆ = −2.5.", "A polycrystal, by Hill's mean: bulk modulus 122 GPa, shear modulus 72.7 GPa, Young's modulus 182 GPa, Poisson's ratio 0.25."]}, "run_times": {"this_calculation": ["The learned potential PET-OMat, finite-difference Hessian to precondition DFT's relaxation, 9 runs (20 atoms): 11 to 13 s each on 4 vCPUs (AMD EPYC), summing to 1.8 min.", "VASP, vdW-DF-cx relaxation in a fixed cell for the elastic constants, 9 runs (20 atoms, 90 k-points, spin-polarised): from 5.5 min (2 steps) to 9.9 min (3 steps) on 32 vCPUs, summing to 71 min.", "Together these used 38 vCPU-hours."]}}